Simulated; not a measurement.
{"formula": "K2WO3S", "space_group": "C2/m", "property": "lattice thermal conductivity", "of": {"temperature_K": 600}, "method": {"name": "the phonons' Boltzmann equation by relaxation times, with three-phonon and isotope scattering, and wave-like tunnelling between branches, on forces from r²SCAN", "program": "The DFT code and phono3py 4.13, with our own scripts for the force constants", "known_error": "In our tests near 300 K, some in PBEsol, crystals that were too anharmonic for this method or had imaginary modes came out at 0.3 to 4 times the measured value."}, "notes": ["The crystal is taken as perfectly ordered, and any mixing of its elements on one kind of site, as in a solid solution, would usually lower the conductivity, and greatly if their masses differ widely.", "An element's sites are numbered in the order in which the structure lists them.", "Wavevectors q are in the reciprocal axes of the conventional cell.", "The values leave out spin–orbit coupling.", "The remaining notes are on the crystal's structure and ground state.", "In a wide-gap oxide of Ti, V, Nb, Ta, Mo or W, the gap in r²SCAN is typically 0 to 15% below the measured edge of absorption, by our tests."], "caution": "Some of these results are doubtful; see the notes after them.", "values": {"conductivity_W_per_m_K": null}, "structure": {"cell": {"a": 12.967, "b": 6.164, "c": 7.638, "beta": 109.44}, "sites": [["K", "4i", 0.0091, 0, 0.2977], ["K", "4i", 0.328, 0, 0.7652], ["W", "4i", 0.3492, 0, 0.2888], ["O", "4i", 0.4494, 0, 0.1795], ["O", "8j", 0.1347, 0.2656, 0.5706], ["S", "4i", 0.1799, 0, 0.0797]], "relaxed_in": "r²SCAN", "starting_structure": "a calculated one from the Materials Cloud three-dimensional crystals database, as copied in the data set Massive Atomic Diversity"}, "ground_state": {"method": "r²SCAN", "program": "dft", "energy_above_hull_meV_per_atom": 0, "magnetic_order": "none"}, "notes_on_the_results": {"notes": ["The conductivity isn't settled, since the fitted force constants give imaginary phonons, among them a long sound wave of 3i cm⁻¹ at q = (0, 1/9, 0) (in the Brillouin zone of C2/m), with 51% of its kinetic energy on W, 24% on K (12% on K1 and 12% on K2) and 16% on O (10% on O2), which may be the fit's error or a real instability.", "With the imaginary modes simply left out, phono3py gives 0.48 W/(m K) at 600 K, as a mean over directions, with principal values from 0.45 to 0.51. That is by relaxation times and tunnelling, and without four-phonon scattering. It may be far off, and counts as no value. In our test in DFT, five real crystals with modes of up to 110i cm⁻¹ came out at 0.3 to 1.9 times their measured conductivities.", "Its harmonic spectrum, by frozen waves, leaves it unsettled whether any mode is imaginary. The lowest came out at 8i cm⁻¹ at the zone-boundary point q = (1, 0, 0)."]}, "run_times": {"this_property": ["Drawing of randomly displaced supercells: 2 s on 4 vCPUs (AMD EPYC).", "r²SCAN single point, 30 runs: from 16 s (56 atoms, 2 k-points) to 26 s (70 atoms, 2 k-points) on 4 vCPUs (AMD EPYC), summing to 10 min.", "r²SCAN single point, 74 runs: from 6 s (56 atoms, 4 k-points) to 20 s (70 atoms, 4 k-points) on 16 vCPUs (AMD EPYC), summing to 13 min.", "r²SCAN DFPT permittivity and Born charges with their ground state (14 atoms, 36 k-points, further k-points of its own for the field's response): 13 s on 16 vCPUs (AMD EPYC).", "phono3py, harmonic phonons, after a fit of force constants to given forces (14 atoms, 630 q-points): 71 s on 16 vCPUs (Intel Xeon).", "phono3py, phonon Boltzmann transport by relaxation times with three-phonon scattering, after a fit of force constants to given forces (14 atoms, 630 q-points): 3.8 min on 16 vCPUs (AMD EPYC).", "Together these used 5.6 vCPU-hours."]}}